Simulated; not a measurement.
{"formula": "C10H8CoN2S2", "space_group": "C2/c", "property": "surface energy and band edges", "of": {"face": "(0 0 1)", "termination": "H (out of CHS), with H at 0.73 Å, C at 0.88 Å, CS (out of CHS) at 1.25 Å and C at 1.63 Å beneath it as cut"}, "method": {"name": "r²SCAN+rVV10 on a slab, with HSE06 for the band edges that are marked so", "program": "dft", "known_error": "Magnets with a gap are untested, and on ten faces of other crystals ionisation energies were on average 0.8 eV too low in r²SCAN and 0.4 eV off in HSE06, and up to 1.7 and 1.1 too low."}, "notes": ["The slab was started in the crystal's magnetic order, and no other was tried at the face.", "Layers, chains or molecules can stay where the learned potential left them, with forces under the limit, so the outer atoms' moves are unsure.", "The moments are sizes, for each element's outermost atoms, however deep those lie. Each is within a sphere whose radius is about 0.4 of its atom's shortest bond, so a change in that bond at the face changes the value by that alone.", "The cut isn't flat, but goes round some atoms.", "The cut breaks no bond between nearest neighbours.", "The slab's atoms weren't shaken in DFT, so any distortion that orders the orbitals at the face may have been missed. In our tests with a U on six faces whose ions have a choice of orbitals, shaking lowered two surface energies, by 12 and 23%.", "The slab is bare and stoichiometric. A learned potential (PET-OMat) chose its cut and starting positions, from which r²SCAN+rVV10 relaxed it, with its middle held. A reconstruction may have been missed.", "The remaining notes are on the crystal's structure and ground state.", "Without a U, the gap in r²SCAN+rVV10 of a compound with moments on an open d shell can be several times too narrow.", "r²SCAN+rVV10 can choose the wrong magnetic order, or give one to a crystal that really has none."], "caution": "The crystal's structure or ground state is in some doubt; see the notes after the results.", "structure": {"cell": {"a": 10.443, "b": 10.743, "c": 9.808, "beta": 99.33}, "sites": [["N", "8f", 0.1449, -0.0103, 0.3195], ["H", "8f", 0.0927, 0.4703, 0.4362], ["H", "8f", 0.078, 0.1116, 0.1603], ["H", "8f", 0.2472, 0.2365, 0.7812], ["H", "8f", 0.228, 0.1149, 0.9884], ["Co", "4e", 0, 0.872, 0.25], ["C", "8f", 0.1499, 0.3406, 0.6048], ["C", "8f", 0.1629, 0.4484, 0.527], ["C", "8f", 0.1539, 0.0954, 0.2479], ["C", "8f", 0.2476, 0.3196, 0.7188], ["C", "8f", 0.2361, -0.0295, 0.4314], ["S", "8f", -0.0193, 0.2408, 0.9388]], "relaxed_in": "r²SCAN+rVV10", "starting_structure": "a measured one from the Crystallography Open Database", "slab": {"atoms": 276, "thickness_A": 29.0, "surface_cell": {"a": 10.74, "b": 10.44, "gamma": 90.0}}}, "values": {"surface_energy_J_per_m2": 0.13, "cleavage_energy_meV_per_A2": 15.7, "ionisation_energy_eV": 4.96, "electron_affinity_eV": 3.35, "ionisation_energy_hse06_eV": 5.75, "electron_affinity_hse06_eV": 2.53, "gap_at_face_eV": 1.6, "tensile_surface_stress_averaged_over_directions_N_per_m": -0.1, "outer_atoms_move_out_from_slab_middle_A": {"H": 0.08}, "moment_within_spheres_of_topmost_atoms_μB": {"Co": 2.27}, "their_moment_within_spheres_in_the_crystal_μB": {"Co": 2.27}}, "ground_state": {"method": "r²SCAN+rVV10", "program": "dft", "energy_above_hull_meV_per_atom": 228, "magnetic_order": "antiferromagnetic"}, "notes_on_the_results": {"notes": ["The remaining notes are on the crystal's structure and ground state.", "The crystal's relaxation moved far from the starting structure.", "Its volume ends 10% smaller and its cell's c ends 15% shorter than in the measured structure from which it began. The calculation leaves out thermal and zero-point expansion."]}, "run_times": {"this_property": ["The learned potential PET-OMat, first guess at the structure, which DFT may not use (92 atoms): 22 s on 4 vCPUs (AMD EPYC).", "The learned potential PET-OMat, screening and relaxations of candidate slabs, 6 runs: from 13 s (at most 96 atoms) to 17 min (at most 200 atoms, 6 faces) on 16 vCPUs, summing to 39 min.", "r²SCAN+rVV10 relaxation in a fixed cell, 8 runs (spin-polarised, cell with vacuum): from 6.2 min (184 atoms, 4 k-points, 11 steps) to 19 min (276 atoms, 4 k-points, 14 steps) on 16 vCPUs (Intel Xeon), summing to 92 min.", "r²SCAN+rVV10 single point, 15 runs (spin-polarised): from 33 s (92 atoms, 12 k-points) to 10 min (276 atoms, 6 k-points, cell with vacuum) on 16 vCPUs (Intel Xeon), summing to 67 min.", "r²SCAN+rVV10 single point with band energies, 5 runs (spin-polarised): from 17 s (92 atoms, 8 k-points, bands at 1 k-point) to 16 min (276 atoms, 6 k-points, bands at 14 k-points, cell with vacuum) on 16 vCPUs (Intel Xeon), summing to 54 min.", "HSE06 single point with band energies (92 atoms, 6 k-points, bands at 2 k-points, spin-polarised): 1.7 min on 32 vCPUs (AMD EPYC).", "HSE06 single point (184 atoms, 4 k-points, spin-polarised, cell with vacuum): 29 min on 16 vCPUs (Intel Xeon).", "HSE06 single point, 3 runs (184 atoms, 4 k-points, spin-polarised, cell with vacuum): 18 to 21 min each on 32 vCPUs (Intel Xeon), summing to 58 min.", "Together these used 107 vCPU-hours.", "These runs were for 4 cuts of its faces together."]}}